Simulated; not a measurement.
{"material": "amorphous Si₀.₉Sc₀.₁O₁.₉₅ on 4H-SiC", "family": "amorphous insulators on GaN and silicon carbide", "design": {"channel": "4H-SiC", "host": "Si", "guest": "Sc", "share": 0.1, "nitrogen": 0}, "what": "one periodic stack of amorphous Si₀.₉Sc₀.₁O₁.₉₅ and 4H-SiC(0001), with two interfaces", "formula": "Sc4C120H24O84Si153", "method": "Quenched from the melt with the learned potential PET-MAD, and partly relaxed in r²SCAN with the channel's inner planes held. The barriers use this stack's line-up, HSE06 edges for the channel, and dielectric-dependent PBE0 edges for the vibrating glass. The channel is two mirrored halves, whose backs are capped with hydrogen and face each other across a gap.", "check_against_measurements": {"summary": "Barriers for holes were compared with 18 photoemission values from three groups, mostly of simple oxides on GaN. A change of insulator within one group's values was 0.63 eV off, against 1.03 eV for predicting no change, but among the metal oxides alone it was hardly better than predicting no change. Barriers for electrons failed the same check (1.6 eV off, no better than no change), and oxynitrides, the interface's own dipole and the other properties are unchecked.", "properties": {"barrier for holes": {"bar": "missed, with an error in a change of 0.63 eV, where 0.5 was allowed and predicting no change gives 1.03", "least_change_taken_as_resolved": "0.65 eV"}}, "failed": {"barrier for electrons": "an error in a change of 1.63 eV, against a bar of 0.50 and 1.60 for predicting no change"}}, "known_limit": "Against 12 measured cases on GaN and SiC, ten of this method's conduction edges were within about 0.8 eV, as often high as low. MgO's was about 3 eV too low, and that of an oxide of Al and Ti 1.5 eV too high. So a change in the barrier for electrons between insulators was no better than predicting none.", "caveats": ["By our own rule, a cell is partly crystallised if its cations' strongest Bragg peak is over half a perfect crystal's. Glassy ones have 0.15 to 0.4 of it, and some lie between.", "The hybrid's gaps of these glasses can miss those of real films by about 2 eV either way. Silica's is 9.9 eV against a measured 8.9 (Afanas'ev and Stesmans, 2000), and MgO's barriers on GaN are 2.3 eV for holes and 0.1 for electrons, against a measured 1.2 and 2.8 (Supardan and colleagues, 2019)."], "against_photoemission": "This very pair wasn't compared. In the check's SiO₂ on 4H-SiC, the insulator's conduction edge over the channel's valence edge is 0.13 eV above one group's measured value, and the barrier for holes is 0.88 eV above one group's measured value. This design may miss by another amount.", "quench_ps": 13.8, "partly_crystallised": false, "strongest_bragg_peak_of_the_cations": 0.199, "barriers_ev": {"electrons": 3.118, "holes": 2.876}, "r2scan_gap_at_one_k_point_ev": 2.855, "largest_force_left_ev_angstrom": 0.042, "structure_from_learned_potential": {"lattice_angstrom": [[9.228, 5.328, 0.0], [-9.228, 5.328, 0.0], [0.0, 0.0, 45.463]], "sites_fractional": [["Si", 0.0005, 0.4998, 0.6033], ["Si", 0.1698, 0.837, 0.6037], ["Si", 0.0008, 0.0056, 0.6016], ["Si", 0.1763, 0.3446, 0.6029], ["Si", 0.3344, 0.6769, 0.6034], ["Si", 0.3274, 0.168, 0.6027], ["Si", 0.5061, 0.5072, 0.6033], ["Si", 0.6731, 0.8443, 0.6033], ["Si", 0.5003, 0.0067, 0.6008], ["Si", 0.6652, 0.3295, 0.6029], ["Si", 0.8314, 0.67, 0.6047], ["Si", 0.8382, 0.1697, 0.6015], ["C", 0.1654, 0.6689, 0.5892], ["C", 0.3315, 0.0036, 0.5883], ["C", 0.1666, 0.173, 0.5885], ["C", 0.3407, 0.511, 0.5895], ["C", 0.5031, 0.8392, 0.5896], ["C", 0.4995, 0.3353, 0.59], ["C", 0.6696, 0.6739, 0.5895], ["C", 0.8354, 0.0038, 0.5872], ["C", 0.6707, 0.1695, 0.5879], ["C", 0.8322, 0.5016, 0.5908], ["C", 0.0011, 0.8354, 0.5908], ["C", 0.0049, 0.3373, 0.5891], ["Si", 0.1662, 0.6669, 0.5476], ["Si", 0.3324, 0.0004, 0.5471], ["Si", 0.1665, 0.1679, 0.5472], ["Si", 0.3349, 0.5023, 0.5477], ["Si", 0.5007, 0.8339, 0.5476], ["Si", 0.4997, 0.3335, 0.5478], ["Si", 0.6672, 0.6682, 0.5477], ["Si", 0.8333, 0.0003, 0.5467], ["Si", 0.6675, 0.1671, 0.5469], ["Si", 0.833, 0.5004, 0.5481], ["Si", 1.0, 0.8331, 0.5481], ["Si", 0.0011, 0.3339, 0.5474], ["C", 0.1667, 0.5, 0.5337], ["C", 0.3333, 0.8333, 0.5337], ["C", 0.1667, 1.0, 0.5337], ["C", 0.3333, 0.3333, 0.5337], ["C", 0.5, 0.6667, 0.5337], ["C", 0.5, 0.1667, 0.5337], ["C", 0.6667, 0.5, 0.5337], ["C", 0.8333, 0.8333, 0.5337], ["C", 0.6667, 1.0, 0.5337], ["C", 0.8333, 0.3333, 0.5337], ["C", 0.0, 0.6667, 0.5337], ["C", 0.0, 0.1667, 0.5337], ["Si", 0.1667, 0.5, 0.492], ["Si", 0.3333, 0.8333, 0.492], ["Si", 0.1667, 1.0, 0.492], ["Si", 0.3333, 0.3333, 0.492], ["Si", 0.5, 0.6667, 0.492], ["Si", 0.5, 0.1667, 0.492], ["Si", 0.6667, 0.5, 0.492], ["Si", 0.8333, 0.8333, 0.492], ["Si", 0.6667, 1.0, 0.492], ["Si", 0.8333, 0.3333, 0.492], ["Si", 0.0, 0.6667, 0.492], ["Si", 0.0, 0.1667, 0.492], ["C", 0.1667, 0.6667, 0.4781], ["C", 0.3333, 0.0, 0.4781], ["C", 0.1667, 0.1667, 0.4781], ["C", 0.3333, 0.5, 0.4781], ["C", 0.5, 0.8333, 0.4781], ["C", 0.5, 0.3333, 0.4781], ["C", 0.6667, 0.6667, 0.4781], ["C", 0.8333, 0.0, 0.4781], ["C", 0.6667, 0.1667, 0.4781], ["C", 0.8333, 0.5, 0.4781], ["C", 0.0, 0.8333, 0.4781], ["C", 0.0, 0.3333, 0.4781], ["Si", 0.1667, 0.6667, 0.4366], ["Si", 0.3333, 0.0, 0.4366], ["Si", 0.1667, 0.1667, 0.4366], ["Si", 0.3333, 0.5, 0.4366], ["Si", 0.5, 0.8333, 0.4366], ["Si", 0.5, 0.3333, 0.4366], ["Si", 0.6667, 0.6667, 0.4366], ["Si", 0.8333, 0.0, 0.4366], ["Si", 0.6667, 0.1667, 0.4366], ["Si", 0.8333, 0.5, 0.4366], ["Si", 0.0, 0.8333, 0.4366], ["Si", 0.0, 0.3333, 0.4366], ["C", 1.0, 0.5, 0.4229], ["C", 0.1667, 0.8333, 0.4229], ["C", 0.0, 0.0, 0.4229], ["C", 0.1667, 0.3333, 0.4229], ["C", 0.3333, 0.6667, 0.4229], ["C", 0.3333, 0.1667, 0.4229], ["C", 0.5, 0.5, 0.4229], ["C", 0.6667, 0.8333, 0.4229], ["C", 0.5, 1.0, 0.4229], ["C", 0.6667, 0.3333, 0.4229], ["C", 0.8333, 0.6667, 0.4229], ["C", 0.8333, 0.1667, 0.4229], ["Si", 1.0, 0.5, 0.3813], ["Si", 0.1667, 0.8333, 0.3813], ["Si", 0.0, 0.0, 0.3813], ["Si", 0.1667, 0.3333, 0.3813], ["Si", 0.3333, 0.6667, 0.3813], ["Si", 0.3333, 0.1667, 0.3813], ["Si", 0.5, 0.5, 0.3813], ["Si", 0.6667, 0.8333, 0.3813], ["Si", 0.5, 1.0, 0.3813], ["Si", 0.6667, 0.3333, 0.3813], ["Si", 0.8333, 0.6667, 0.3813], ["Si", 0.8333, 0.1667, 0.3813], ["C", 0.1667, 0.6667, 0.3674], ["C", 0.3333, 0.0, 0.3674], ["C", 0.1667, 0.1667, 0.3674], ["C", 0.3333, 0.5, 0.3674], ["C", 0.5, 0.8333, 0.3674], ["C", 0.5, 0.3333, 0.3674], ["C", 0.6667, 0.6667, 0.3674], ["C", 0.8333, 0.0, 0.3674], ["C", 0.6667, 0.1667, 0.3674], ["C", 0.8333, 0.5, 0.3674], ["C", 0.0, 0.8333, 0.3674], ["C", 0.0, 0.3333, 0.3674], ["H", 0.1667, 0.6667, 0.3438], ["H", 0.3333, 0.0, 0.3438], ["H", 0.1667, 0.1667, 0.3438], ["H", 0.3333, 0.5, 0.3438], ["H", 0.5, 0.8333, 0.3438], ["H", 0.5, 0.3333, 0.3438], ["H", 0.6667, 0.6667, 0.3438], ["H", 0.8333, 0.0, 0.3438], ["H", 0.6667, 0.1667, 0.3438], ["H", 0.8333, 0.5, 0.3438], ["H", 0.0, 0.8333, 0.3438], ["H", 0.0, 0.3333, 0.3438], ["Si", 0.0008, 0.5087, 0.003], ["Si", 0.1678, 0.84, 0.0008], ["Si", 0.9962, 0.9956, 1.0], ["Si", 0.1656, 0.3339, 0.0007], ["Si", 0.3308, 0.668, 0.9997], ["Si", 0.3331, 0.1703, 0.0022], ["Si", 0.4935, 0.5025, 0.9995], ["Si", 0.6606, 0.8335, 0.998], ["Si", 0.4964, 0.0028, 0.9997], ["Si", 0.6691, 0.3369, 0.0006], ["Si", 0.8251, 0.6617, 0.9993], ["Si", 0.8384, 0.1716, 0.9996], ["C", 0.1696, 0.6739, 0.0145], ["C", 0.3338, 0.0046, 0.0153], ["C", 0.1639, 0.166, 0.014], ["C", 0.3296, 0.5009, 0.0142], ["C", 0.4978, 0.8362, 0.0129], ["C", 0.5004, 0.3379, 0.0134], ["C", 0.6619, 0.6683, 0.0128], ["C", 0.8297, 0.0001, 0.0128], ["C", 0.6676, 0.1676, 0.0124], ["C", 0.8308, 0.5016, 0.0154], ["C", 0.9954, 0.8288, 0.0133], ["C", 0.0007, 0.3377, 0.014], ["Si", 0.1677, 0.6685, 0.0558], ["Si", 0.3335, 0.0005, 0.0561], ["Si", 0.1661, 0.1663, 0.0556], ["Si", 0.3328, 0.5002, 0.0555], ["Si", 0.4999, 0.834, 0.055], ["Si", 0.5003, 0.3346, 0.0554], ["Si", 0.6659, 0.6673, 0.0549], ["Si", 0.8321, 0.9996, 0.0549], ["Si", 0.6669, 0.1665, 0.055], ["Si", 0.8326, 0.5006, 0.0561], ["Si", 0.9988, 0.8319, 0.0552], ["Si", 0.0001, 0.3337, 0.0557], ["C", 0.1667, 0.5, 0.0691], ["C", 0.3333, 0.8333, 0.0691], ["C", 0.1667, 1.0, 0.0691], ["C", 0.3333, 0.3333, 0.0691], ["C", 0.5, 0.6667, 0.0691], ["C", 0.5, 0.1667, 0.0691], ["C", 0.6667, 0.5, 0.0691], ["C", 0.8333, 0.8333, 0.0691], ["C", 0.6667, 1.0, 0.0691], ["C", 0.8333, 0.3333, 0.0691], ["C", 0.0, 0.6667, 0.0691], ["C", 0.0, 0.1667, 0.0691], ["Si", 0.1667, 0.5, 0.1108], ["Si", 0.3333, 0.8333, 0.1108], ["Si", 0.1667, 1.0, 0.1108], ["Si", 0.3333, 0.3333, 0.1108], ["Si", 0.5, 0.6667, 0.1108], ["Si", 0.5, 0.1667, 0.1108], ["Si", 0.6667, 0.5, 0.1108], ["Si", 0.8333, 0.8333, 0.1108], ["Si", 0.6667, 1.0, 0.1108], ["Si", 0.8333, 0.3333, 0.1108], ["Si", 0.0, 0.6667, 0.1108], ["Si", 0.0, 0.1667, 0.1108], ["C", 0.1667, 0.6667, 0.1246], ["C", 0.3333, 0.0, 0.1246], ["C", 0.1667, 0.1667, 0.1246], ["C", 0.3333, 0.5, 0.1246], ["C", 0.5, 0.8333, 0.1246], ["C", 0.5, 0.3333, 0.1246], ["C", 0.6667, 0.6667, 0.1246], ["C", 0.8333, 0.0, 0.1246], ["C", 0.6667, 0.1667, 0.1246], ["C", 0.8333, 0.5, 0.1246], ["C", 0.0, 0.8333, 0.1246], ["C", 0.0, 0.3333, 0.1246], ["Si", 0.1667, 0.6667, 0.1662], ["Si", 0.3333, 0.0, 0.1662], ["Si", 0.1667, 0.1667, 0.1662], ["Si", 0.3333, 0.5, 0.1662], ["Si", 0.5, 0.8333, 0.1662], ["Si", 0.5, 0.3333, 0.1662], ["Si", 0.6667, 0.6667, 0.1662], ["Si", 0.8333, 0.0, 0.1662], ["Si", 0.6667, 0.1667, 0.1662], ["Si", 0.8333, 0.5, 0.1662], ["Si", 0.0, 0.8333, 0.1662], ["Si", 0.0, 0.3333, 0.1662], ["C", 1.0, 0.5, 0.1799], ["C", 0.1667, 0.8333, 0.1799], ["C", 0.0, 0.0, 0.1799], ["C", 0.1667, 0.3333, 0.1799], ["C", 0.3333, 0.6667, 0.1799], ["C", 0.3333, 0.1667, 0.1799], ["C", 0.5, 0.5, 0.1799], ["C", 0.6667, 0.8333, 0.1799], ["C", 0.5, 1.0, 0.1799], ["C", 0.6667, 0.3333, 0.1799], ["C", 0.8333, 0.6667, 0.1799], ["C", 0.8333, 0.1667, 0.1799], ["Si", 1.0, 0.5, 0.2215], ["Si", 0.1667, 0.8333, 0.2215], ["Si", 0.0, 0.0, 0.2215], ["Si", 0.1667, 0.3333, 0.2215], ["Si", 0.3333, 0.6667, 0.2215], ["Si", 0.3333, 0.1667, 0.2215], ["Si", 0.5, 0.5, 0.2215], ["Si", 0.6667, 0.8333, 0.2215], ["Si", 0.5, 1.0, 0.2215], ["Si", 0.6667, 0.3333, 0.2215], ["Si", 0.8333, 0.6667, 0.2215], ["Si", 0.8333, 0.1667, 0.2215], ["C", 0.1667, 0.6667, 0.2354], ["C", 0.3333, 0.0, 0.2354], ["C", 0.1667, 0.1667, 0.2354], ["C", 0.3333, 0.5, 0.2354], ["C", 0.5, 0.8333, 0.2354], ["C", 0.5, 0.3333, 0.2354], ["C", 0.6667, 0.6667, 0.2354], ["C", 0.8333, 0.0, 0.2354], ["C", 0.6667, 0.1667, 0.2354], ["C", 0.8333, 0.5, 0.2354], ["C", 0.0, 0.8333, 0.2354], ["C", 0.0, 0.3333, 0.2354], ["H", 0.1667, 0.6667, 0.2589], ["H", 0.3333, 0.0, 0.2589], ["H", 0.1667, 0.1667, 0.2589], ["H", 0.3333, 0.5, 0.2589], ["H", 0.5, 0.8333, 0.2589], ["H", 0.5, 0.3333, 0.2589], ["H", 0.6667, 0.6667, 0.2589], ["H", 0.8333, 0.0, 0.2589], ["H", 0.6667, 0.1667, 0.2589], ["H", 0.8333, 0.5, 0.2589], ["H", 0.0, 0.8333, 0.2589], ["H", 0.0, 0.3333, 0.2589], ["O", 0.9265, 0.3111, 0.8691], ["O", 0.666, 0.3205, 0.7276], ["O", 0.4601, 0.1785, 0.7658], ["Si", 0.4298, 0.3027, 0.7772], ["Sc", 0.5249, 0.8365, 0.8605], ["Si", 0.234, 0.7176, 0.8919], ["O", 0.0326, 0.125, 0.7388], ["O", 0.4663, 0.6206, 0.7381], ["Si", 0.5134, 0.6779, 0.7045], ["O", 0.9981, 0.4822, 0.6387], ["O", 0.399, 0.7817, 0.7732], ["O", 0.2839, 0.9248, 0.7963], ["Si", 0.6651, 0.5811, 0.6622], ["Si", 0.1939, 0.4123, 0.8126], ["O", 0.8233, 0.8659, 0.9021], ["O", 0.3338, 0.6646, 0.964], ["O", 0.4907, 0.0196, 0.6361], ["Si", 0.8945, 0.6719, 0.8336], ["O", 0.9009, 0.7895, 0.8562], ["O", 0.3393, 0.165, 0.965], ["O", 0.2811, 0.4242, 0.8434], ["O", 0.334, 0.0548, 0.9165], ["O", 0.5262, 0.5154, 0.6395], ["O", 0.9291, 0.0577, 0.857], ["Si", 0.2606, 0.4253, 0.6719], ["O", 0.8775, 0.4004, 0.6909], ["O", 0.1446, 0.6943, 0.9221], ["Sc", 0.3989, 0.3457, 0.9313], ["Si", 0.8507, 0.0195, 0.6524], ["Si", 0.9223, 0.7444, 0.7396], ["O", 0.6526, 0.2979, 0.6385], ["O", 0.9859, 0.0109, 0.6373], ["O", 0.8059, 0.7194, 0.7649], ["Si", 0.7335, 0.486, 0.9421], ["O", 0.1604, 0.3218, 0.9643], ["O", 0.9977, 0.1509, 0.9191], ["Si", 0.418, 0.4915, 0.8668], ["Si", 0.3004, 0.1737, 0.6736], ["Si", 0.0268, 0.4796, 0.6738], ["O", 0.4964, 0.3937, 0.8624], ["O", 0.6825, 0.3484, 0.9649], ["O", 0.9877, 0.9802, 0.9651], ["Si", 0.6734, 0.1702, 0.8096], ["O", 0.3051, 0.5129, 0.7873], ["Sc", 0.4613, 0.6684, 0.9342], ["O", 0.8135, 0.1743, 0.8231], ["O", 0.5503, 0.0019, 0.8095], ["O", 0.2904, 0.2762, 0.7586], ["O", 0.7957, 0.6311, 0.9636], ["O", 0.4008, 0.7632, 0.9005], ["O", 0.5384, 0.034, 0.7345], ["O", 0.8708, 0.5947, 0.7232], ["O", 0.0765, 0.4604, 0.8212], ["Si", 0.7719, 0.4466, 0.7063], ["O", 0.1076, 0.0042, 0.8855], ["O", 0.3886, 0.2734, 0.8118], ["O", 0.4444, 0.1649, 0.6807], ["Si", 0.3918, 0.8636, 0.8029], ["O", 0.7015, 0.8748, 0.6395], ["O", 0.1302, 0.6492, 0.6817], ["O", 0.5972, 0.4399, 0.9214], ["O", 0.5772, 0.8492, 0.7056], ["O", 0.6457, 0.6713, 0.6885], ["Si", 0.9373, 0.9309, 0.8753], ["O", 0.02, 0.76, 0.8101], ["Si", 0.4359, 0.6527, 0.7717], ["Si", 0.2593, 0.7729, 0.662], ["Si", 0.0202, 0.2699, 0.942], ["Si", 0.528, 0.9667, 0.7024], ["O", 0.2986, 0.1584, 0.6379], ["O", 0.8635, 0.5095, 0.9206], ["O", 0.4733, 0.0106, 0.9634], ["O", 0.5701, 0.4607, 0.7725], ["O", 0.3276, 0.7016, 0.639], ["O", 0.5811, 0.6979, 0.7912], ["Si", 0.2578, 0.0068, 0.8832], ["Si", 0.0068, 0.0304, 0.7087], ["O", 0.3652, 0.7692, 0.832], ["O", 0.3731, 0.5872, 0.6837], ["O", 0.893, 0.0453, 0.6867], ["O", 0.2119, 0.3731, 0.6379], ["O", 0.7384, 0.5962, 0.8172], ["Si", 0.0121, 0.4685, 0.853], ["O", 0.1552, 0.0631, 0.6913], ["O", 0.6828, 0.0346, 0.872], ["O", 0.3692, 0.1183, 0.8597], ["O", 0.3693, 0.4729, 0.903], ["O", 0.647, 0.8266, 0.9613], ["O", 0.8092, 0.6635, 0.6409], ["O", 0.3271, 0.3298, 0.6841], ["O", 0.2363, 0.8514, 0.8751], ["Si", 0.676, 0.6188, 0.7868], ["O", 0.5333, 0.6594, 0.8629], ["O", 0.0801, 0.8024, 0.7544], ["O", 0.1849, 0.8395, 0.6398], ["O", 0.4697, 0.499, 0.9634], ["O", 0.0473, 0.4128, 0.9254], ["Si", 0.5993, 0.1889, 0.7501], ["O", 0.8443, 0.1569, 0.6376], ["Si", 0.5616, 0.1553, 0.6591], ["Si", 0.1256, 0.1679, 0.7696], ["Si", 0.1225, 0.8791, 0.7865], ["O", 0.6423, 0.1024, 0.6819], ["O", 0.7164, 0.2264, 0.7761], ["Si", 0.3311, 0.015, 0.9509], ["O", 0.1492, 0.5707, 0.8738], ["O", 0.8685, 0.1836, 0.9632], ["O", 0.1908, 0.8756, 0.9651], ["O", 0.928, 0.8617, 0.717], ["O", 0.6739, 0.4592, 0.6811], ["O", 0.3693, 0.883, 0.6865], ["O", 0.1033, 0.0202, 0.785], ["Sc", 0.8436, 0.9687, 0.9374], ["Si", 0.8373, 0.143, 0.8571], ["O", 0.0995, 0.2549, 0.7961], ["Si", 0.0173, 0.5412, 0.9333], ["Si", 0.4715, 0.2629, 0.8407], ["O", 0.1053, 0.3913, 0.6845], ["O", 0.9151, 0.5462, 0.849], ["O", 0.615, 0.2599, 0.8294], ["O", 0.0031, 0.5343, 0.9683]]}, "structure_after_r2scan": {"lattice_angstrom": [[9.228, 5.328, 0.0], [-9.228, 5.328, 0.0], [0.0, 0.0, 45.463]], "sites_fractional": [["Si", 0.0002, 0.4946, 0.6028], ["Si", 0.1689, 0.8316, 0.6035], ["Si", 0.0006, 0.0006, 0.6015], ["Si", 0.1755, 0.3387, 0.6027], ["Si", 0.3332, 0.6709, 0.6031], ["Si", 0.3271, 0.1625, 0.6025], ["Si", 0.5054, 0.5005, 0.6035], ["Si", 0.6724, 0.8387, 0.6032], ["Si", 0.4994, 0.0012, 0.6006], ["Si", 0.6643, 0.3237, 0.603], ["Si", 0.8305, 0.6631, 0.6048], ["Si", 0.838, 0.1644, 0.6018], ["C", 0.1647, 0.6642, 0.5889], ["C", 0.3309, 0.9987, 0.5882], ["C", 0.1664, 0.1681, 0.5884], ["C", 0.3403, 0.506, 0.5896], ["C", 0.5023, 0.8342, 0.5896], ["C", 0.4991, 0.3301, 0.5899], ["C", 0.6688, 0.6686, 0.5898], ["C", 0.835, 0.9992, 0.5872], ["C", 0.6705, 0.1646, 0.588], ["C", 0.8316, 0.4964, 0.5907], ["C", 0.0001, 0.8304, 0.5908], ["C", 0.0042, 0.3322, 0.589], ["Si", 0.1661, 0.6661, 0.5476], ["Si", 0.3322, 0.9996, 0.5472], ["Si", 0.1663, 0.1671, 0.5472], ["Si", 0.335, 0.5016, 0.5478], ["Si", 0.5007, 0.8331, 0.5476], ["Si", 0.4996, 0.3325, 0.5479], ["Si", 0.6671, 0.6674, 0.5479], ["Si", 0.8333, 0.9998, 0.5467], ["Si", 0.6677, 0.1664, 0.547], ["Si", 0.8328, 0.4994, 0.5482], ["Si", 0.9997, 0.8321, 0.5481], ["Si", 0.0009, 0.3328, 0.5475], ["C", 0.1667, 0.5, 0.5337], ["C", 0.3333, 0.8333, 0.5337], ["C", 0.1667, 1.0, 0.5337], ["C", 0.3333, 0.3333, 0.5337], ["C", 0.5, 0.6667, 0.5337], ["C", 0.5, 0.1667, 0.5337], ["C", 0.6667, 0.5, 0.5337], ["C", 0.8333, 0.8333, 0.5337], ["C", 0.6667, 1.0, 0.5337], ["C", 0.8333, 0.3333, 0.5337], ["C", 0.0, 0.6667, 0.5337], ["C", 0.0, 0.1667, 0.5337], ["Si", 0.1667, 0.5, 0.492], ["Si", 0.3333, 0.8333, 0.492], ["Si", 0.1667, 1.0, 0.492], ["Si", 0.3333, 0.3333, 0.492], ["Si", 0.5, 0.6667, 0.492], ["Si", 0.5, 0.1667, 0.492], ["Si", 0.6667, 0.5, 0.492], ["Si", 0.8333, 0.8333, 0.492], ["Si", 0.6667, 1.0, 0.492], ["Si", 0.8333, 0.3333, 0.492], ["Si", 0.0, 0.6667, 0.492], ["Si", 0.0, 0.1667, 0.492], ["C", 0.1667, 0.6667, 0.4781], ["C", 0.3333, 0.0, 0.4781], ["C", 0.1667, 0.1667, 0.4781], ["C", 0.3333, 0.5, 0.4781], ["C", 0.5, 0.8333, 0.4781], ["C", 0.5, 0.3333, 0.4781], ["C", 0.6667, 0.6667, 0.4781], ["C", 0.8333, 0.0, 0.4781], ["C", 0.6667, 0.1667, 0.4781], ["C", 0.8333, 0.5, 0.4781], ["C", 0.0, 0.8333, 0.4781], ["C", 0.0, 0.3333, 0.4781], ["Si", 0.1667, 0.6667, 0.4366], ["Si", 0.3333, 0.0, 0.4366], ["Si", 0.1667, 0.1667, 0.4366], ["Si", 0.3333, 0.5, 0.4366], ["Si", 0.5, 0.8333, 0.4366], ["Si", 0.5, 0.3333, 0.4366], ["Si", 0.6667, 0.6667, 0.4366], ["Si", 0.8333, 0.0, 0.4366], ["Si", 0.6667, 0.1667, 0.4366], ["Si", 0.8333, 0.5, 0.4366], ["Si", 0.0, 0.8333, 0.4366], ["Si", 0.0, 0.3333, 0.4366], ["C", 1.0, 0.5, 0.4229], ["C", 0.1667, 0.8333, 0.4229], ["C", 0.0, 0.0, 0.4229], ["C", 0.1667, 0.3333, 0.4229], ["C", 0.3333, 0.6667, 0.4229], ["C", 0.3333, 0.1667, 0.4229], ["C", 0.5, 0.5, 0.4229], ["C", 0.6667, 0.8333, 0.4229], ["C", 0.5, 1.0, 0.4229], ["C", 0.6667, 0.3333, 0.4229], ["C", 0.8333, 0.6667, 0.4229], ["C", 0.8333, 0.1667, 0.4229], ["Si", 1.0, 0.5, 0.3813], ["Si", 0.1667, 0.8333, 0.3813], ["Si", 0.0, 0.0, 0.3813], ["Si", 0.1667, 0.3333, 0.3813], ["Si", 0.3333, 0.6667, 0.3813], ["Si", 0.3333, 0.1667, 0.3813], ["Si", 0.5, 0.5, 0.3813], ["Si", 0.6667, 0.8333, 0.3813], ["Si", 0.5, 1.0, 0.3813], ["Si", 0.6667, 0.3333, 0.3813], ["Si", 0.8333, 0.6667, 0.3813], ["Si", 0.8333, 0.1667, 0.3813], ["C", 0.1667, 0.6667, 0.3674], ["C", 0.3333, 0.0, 0.3674], ["C", 0.1667, 0.1667, 0.3674], ["C", 0.3333, 0.5, 0.3674], ["C", 0.5, 0.8333, 0.3674], ["C", 0.5, 0.3333, 0.3674], ["C", 0.6667, 0.6667, 0.3674], ["C", 0.8333, 0.0, 0.3674], ["C", 0.6667, 0.1667, 0.3674], ["C", 0.8333, 0.5, 0.3674], ["C", 0.0, 0.8333, 0.3674], ["C", 0.0, 0.3333, 0.3674], ["H", 0.1667, 0.6667, 0.3438], ["H", 0.3333, 0.0, 0.3438], ["H", 0.1667, 0.1667, 0.3438], ["H", 0.3333, 0.5, 0.3438], ["H", 0.5, 0.8333, 0.3438], ["H", 0.5, 0.3333, 0.3438], ["H", 0.6667, 0.6667, 0.3438], ["H", 0.8333, 0.0, 0.3438], ["H", 0.6667, 0.1667, 0.3438], ["H", 0.8333, 0.5, 0.3438], ["H", 0.0, 0.8333, 0.3438], ["H", 0.0, 0.3333, 0.3438], ["Si", 0.0012, 0.5056, 0.0026], ["Si", 0.1675, 0.8371, 0.0006], ["Si", 0.9969, 0.9946, 0.9999], ["Si", 0.1644, 0.3312, 0.0004], ["Si", 0.3316, 0.6658, 0.9996], ["Si", 0.3329, 0.1675, 0.0017], ["Si", 0.493, 0.4988, 0.9996], ["Si", 0.6618, 0.8314, 0.9982], ["Si", 0.4969, 0.0006, 0.9997], ["Si", 0.669, 0.3371, 0.9998], ["Si", 0.8281, 0.6624, 0.9997], ["Si", 0.8379, 0.1691, 0.9993], ["C", 0.1694, 0.6713, 0.0142], ["C", 0.3336, 0.0023, 0.0151], ["C", 0.1649, 0.1648, 0.0138], ["C", 0.3292, 0.4985, 0.0141], ["C", 0.4986, 0.8346, 0.0129], ["C", 0.5, 0.335, 0.0133], ["C", 0.6626, 0.6659, 0.0128], ["C", 0.8302, 0.9987, 0.0129], ["C", 0.6677, 0.1674, 0.0118], ["C", 0.8318, 0.5002, 0.015], ["C", 0.9969, 0.8286, 0.0136], ["C", 0.0002, 0.3354, 0.014], ["Si", 0.1678, 0.6681, 0.0556], ["Si", 0.3333, 0.0002, 0.0559], ["Si", 0.1663, 0.1662, 0.0554], ["Si", 0.3324, 0.4996, 0.0554], ["Si", 0.4999, 0.8337, 0.0549], ["Si", 0.5001, 0.334, 0.0552], ["Si", 0.6658, 0.6667, 0.0548], ["Si", 0.8321, 0.9993, 0.0548], ["Si", 0.667, 0.1666, 0.0547], ["Si", 0.8327, 0.5001, 0.0558], ["Si", 0.9991, 0.8318, 0.0552], ["Si", 0.0, 0.3334, 0.0555], ["C", 0.1667, 0.5, 0.0691], ["C", 0.3333, 0.8333, 0.0691], ["C", 0.1667, 1.0, 0.0691], ["C", 0.3333, 0.3333, 0.0691], ["C", 0.5, 0.6667, 0.0691], ["C", 0.5, 0.1667, 0.0691], ["C", 0.6667, 0.5, 0.0691], ["C", 0.8333, 0.8333, 0.0691], ["C", 0.6667, 1.0, 0.0691], ["C", 0.8333, 0.3333, 0.0691], ["C", 0.0, 0.6667, 0.0691], ["C", 0.0, 0.1667, 0.0691], ["Si", 0.1667, 0.5, 0.1108], ["Si", 0.3333, 0.8333, 0.1108], ["Si", 0.1667, 1.0, 0.1108], ["Si", 0.3333, 0.3333, 0.1108], ["Si", 0.5, 0.6667, 0.1108], ["Si", 0.5, 0.1667, 0.1108], ["Si", 0.6667, 0.5, 0.1108], ["Si", 0.8333, 0.8333, 0.1108], ["Si", 0.6667, 1.0, 0.1108], ["Si", 0.8333, 0.3333, 0.1108], ["Si", 0.0, 0.6667, 0.1108], ["Si", 0.0, 0.1667, 0.1108], ["C", 0.1667, 0.6667, 0.1246], ["C", 0.3333, 0.0, 0.1246], ["C", 0.1667, 0.1667, 0.1246], ["C", 0.3333, 0.5, 0.1246], ["C", 0.5, 0.8333, 0.1246], ["C", 0.5, 0.3333, 0.1246], ["C", 0.6667, 0.6667, 0.1246], ["C", 0.8333, 0.0, 0.1246], ["C", 0.6667, 0.1667, 0.1246], ["C", 0.8333, 0.5, 0.1246], ["C", 0.0, 0.8333, 0.1246], ["C", 0.0, 0.3333, 0.1246], ["Si", 0.1667, 0.6667, 0.1662], ["Si", 0.3333, 0.0, 0.1662], ["Si", 0.1667, 0.1667, 0.1662], ["Si", 0.3333, 0.5, 0.1662], ["Si", 0.5, 0.8333, 0.1662], ["Si", 0.5, 0.3333, 0.1662], ["Si", 0.6667, 0.6667, 0.1662], ["Si", 0.8333, 0.0, 0.1662], ["Si", 0.6667, 0.1667, 0.1662], ["Si", 0.8333, 0.5, 0.1662], ["Si", 0.0, 0.8333, 0.1662], ["Si", 0.0, 0.3333, 0.1662], ["C", 1.0, 0.5, 0.1799], ["C", 0.1667, 0.8333, 0.1799], ["C", 0.0, 0.0, 0.1799], ["C", 0.1667, 0.3333, 0.1799], ["C", 0.3333, 0.6667, 0.1799], ["C", 0.3333, 0.1667, 0.1799], ["C", 0.5, 0.5, 0.1799], ["C", 0.6667, 0.8333, 0.1799], ["C", 0.5, 1.0, 0.1799], ["C", 0.6667, 0.3333, 0.1799], ["C", 0.8333, 0.6667, 0.1799], ["C", 0.8333, 0.1667, 0.1799], ["Si", 1.0, 0.5, 0.2215], ["Si", 0.1667, 0.8333, 0.2215], ["Si", 0.0, 0.0, 0.2215], ["Si", 0.1667, 0.3333, 0.2215], ["Si", 0.3333, 0.6667, 0.2215], ["Si", 0.3333, 0.1667, 0.2215], ["Si", 0.5, 0.5, 0.2215], ["Si", 0.6667, 0.8333, 0.2215], ["Si", 0.5, 1.0, 0.2215], ["Si", 0.6667, 0.3333, 0.2215], ["Si", 0.8333, 0.6667, 0.2215], ["Si", 0.8333, 0.1667, 0.2215], ["C", 0.1667, 0.6667, 0.2354], ["C", 0.3333, 0.0, 0.2354], ["C", 0.1667, 0.1667, 0.2354], ["C", 0.3333, 0.5, 0.2354], ["C", 0.5, 0.8333, 0.2354], ["C", 0.5, 0.3333, 0.2354], ["C", 0.6667, 0.6667, 0.2354], ["C", 0.8333, 0.0, 0.2354], ["C", 0.6667, 0.1667, 0.2354], ["C", 0.8333, 0.5, 0.2354], ["C", 0.0, 0.8333, 0.2354], ["C", 0.0, 0.3333, 0.2354], ["H", 0.1667, 0.6667, 0.2589], ["H", 0.3333, 0.0, 0.2589], ["H", 0.1667, 0.1667, 0.2589], ["H", 0.3333, 0.5, 0.2589], ["H", 0.5, 0.8333, 0.2589], ["H", 0.5, 0.3333, 0.2589], ["H", 0.6667, 0.6667, 0.2589], ["H", 0.8333, 0.0, 0.2589], ["H", 0.6667, 0.1667, 0.2589], ["H", 0.8333, 0.5, 0.2589], ["H", 0.0, 0.8333, 0.2589], ["H", 0.0, 0.3333, 0.2589], ["O", 0.9312, 0.2828, 0.8688], ["O", 0.6747, 0.2946, 0.7287], ["O", 0.4615, 0.1531, 0.7656], ["Si", 0.4334, 0.2796, 0.7761], ["Sc", 0.5266, 0.81, 0.8589], ["Si", 0.2421, 0.6952, 0.8914], ["O", 0.0317, 0.0957, 0.7391], ["O", 0.4702, 0.6025, 0.7374], ["Si", 0.5133, 0.6607, 0.7038], ["O", 0.9983, 0.4741, 0.6381], ["O", 0.4069, 0.7603, 0.7733], ["O", 0.2863, 0.8953, 0.7966], ["Si", 0.6645, 0.5632, 0.6624], ["Si", 0.197, 0.3867, 0.8118], ["O", 0.8301, 0.8393, 0.9033], ["O", 0.3382, 0.6616, 0.964], ["O", 0.4892, 0.0113, 0.6359], ["Si", 0.8938, 0.6405, 0.8331], ["O", 0.8944, 0.755, 0.8559], ["O", 0.341, 0.1591, 0.9643], ["O", 0.2861, 0.3977, 0.8421], ["O", 0.3404, 0.0438, 0.916], ["O", 0.5263, 0.5009, 0.6396], ["O", 0.9343, 0.0272, 0.8575], ["Si", 0.2572, 0.41, 0.6718], ["O", 0.8714, 0.3815, 0.6889], ["O", 0.1538, 0.6821, 0.9213], ["Sc", 0.417, 0.3409, 0.9304], ["Si", 0.8503, 0.0097, 0.6526], ["Si", 0.9246, 0.7216, 0.7394], ["O", 0.6506, 0.289, 0.6386], ["O", 0.9862, 0.0044, 0.6372], ["O", 0.8084, 0.6994, 0.7645], ["Si", 0.7433, 0.4986, 0.9417], ["O", 0.1552, 0.316, 0.9641], ["O", 0.9922, 0.1386, 0.9185], ["Si", 0.4213, 0.4659, 0.8658], ["Si", 0.2976, 0.1578, 0.6733], ["Si", 0.0237, 0.4663, 0.673], ["O", 0.5046, 0.3716, 0.8618], ["O", 0.678, 0.3552, 0.9638], ["O", 0.9893, 0.9789, 0.9651], ["Si", 0.6708, 0.132, 0.8111], ["O", 0.3037, 0.4872, 0.7858], ["Sc", 0.47, 0.6591, 0.9362], ["O", 0.8124, 0.1378, 0.824], ["O", 0.5464, 0.963, 0.8144], ["O", 0.2919, 0.2497, 0.7579], ["O", 0.8075, 0.6402, 0.9637], ["O", 0.4062, 0.7327, 0.8999], ["O", 0.5324, 0.0075, 0.7337], ["O", 0.8713, 0.5693, 0.724], ["O", 0.0782, 0.4318, 0.8211], ["Si", 0.7688, 0.4235, 0.7067], ["O", 0.1067, 0.9644, 0.8856], ["O", 0.3977, 0.2559, 0.8108], ["O", 0.4431, 0.1525, 0.6808], ["Si", 0.389, 0.829, 0.8039], ["O", 0.7015, 0.8668, 0.6395], ["O", 0.1255, 0.6355, 0.6815], ["O", 0.6135, 0.4701, 0.9204], ["O", 0.5744, 0.8313, 0.7037], ["O", 0.647, 0.6568, 0.6881], ["Si", 0.9377, 0.8968, 0.8755], ["O", 0.022, 0.7332, 0.8102], ["Si", 0.4383, 0.6278, 0.7713], ["Si", 0.2535, 0.7593, 0.6615], ["Si", 0.0157, 0.2584, 0.9416], ["Si", 0.5244, 0.9482, 0.7011], ["O", 0.2979, 0.1475, 0.6377], ["O", 0.8703, 0.5129, 0.9204], ["O", 0.4743, 0.0051, 0.9634], ["O", 0.5739, 0.4364, 0.7701], ["O", 0.3238, 0.6899, 0.6388], ["O", 0.5806, 0.6667, 0.7912], ["Si", 0.2643, 0.9849, 0.8829], ["Si", 0.0047, 0.0056, 0.7083], ["O", 0.357, 0.725, 0.8315], ["O", 0.3722, 0.5708, 0.6833], ["O", 0.8909, 0.0253, 0.6871], ["O", 0.2119, 0.3623, 0.6376], ["O", 0.7405, 0.5635, 0.8156], ["Si", 0.0148, 0.4407, 0.8528], ["O", 0.1529, 0.0421, 0.6905], ["O", 0.6898, 0.0039, 0.8738], ["O", 0.3645, 0.0971, 0.8584], ["O", 0.3639, 0.4396, 0.901], ["O", 0.6496, 0.8216, 0.9614], ["O", 0.8078, 0.6475, 0.6411], ["O", 0.3188, 0.3111, 0.6843], ["O", 0.2618, 0.8374, 0.8748], ["Si", 0.6782, 0.5917, 0.7857], ["O", 0.5358, 0.6341, 0.8615], ["O", 0.0818, 0.7775, 0.7543], ["O", 0.1814, 0.8287, 0.6396], ["O", 0.4689, 0.4909, 0.9635], ["O", 0.0387, 0.3987, 0.9244], ["Si", 0.5994, 0.1595, 0.7503], ["O", 0.8456, 0.1489, 0.638], ["Si", 0.5608, 0.1448, 0.659], ["Si", 0.1281, 0.1406, 0.7694], ["Si", 0.1253, 0.852, 0.7866], ["O", 0.6395, 0.0874, 0.6815], ["O", 0.7077, 0.1779, 0.7769], ["Si", 0.3321, 0.0076, 0.9508], ["O", 0.1501, 0.5483, 0.8736], ["O", 0.8654, 0.1772, 0.963], ["O", 0.1904, 0.8693, 0.9647], ["O", 0.9302, 0.836, 0.7159], ["O", 0.6679, 0.4409, 0.6827], ["O", 0.3654, 0.8686, 0.6857], ["O", 0.1102, 0.9954, 0.7851], ["Sc", 0.8446, 0.9546, 0.9363], ["Si", 0.8423, 0.1124, 0.8582], ["O", 0.1025, 0.2283, 0.7957], ["Si", 0.0203, 0.5335, 0.9329], ["Si", 0.4755, 0.2399, 0.84], ["O", 0.1021, 0.3782, 0.684], ["O", 0.9149, 0.515, 0.8483], ["O", 0.6152, 0.2276, 0.8295], ["O", 0.0057, 0.5282, 0.9678]]}, "definitions": "The barrier for holes is the channel's valence edge less the insulator's, and that for electrons is the insulator's conduction edge less the channel's. By our own rule, the glass's valence edge passes over one filled level for every 20 anions, which in oxides usually puts it 0.2 to 0.7 eV under the highest, and with nitrogen can put it further. Its conduction edge passes over up to as many empty levels that are spread over fewer than ten atoms.", "run_times": ["r²SCAN and HSE06 on the channel's crystal (8 atoms): 8 s on 16 vCPUs (Intel Xeon).", "melt, quench and vibrations of the glass with PET-MAD, 6 runs (115 atoms): 929 to 3,135 s each on 4 vCPUs (AMD EPYC, Intel Xeon).", "r²SCAN relaxation of the glass in the DFT code, 6 runs (115 atoms): 183 to 496 s each on 16 vCPUs (AMD EPYC, Intel Xeon).", "levels of the glass in the DFT code, once with HSE06 and twice with dielectric-dependent PBE0, 6 runs (115 atoms): 244 to 432 s each on 16 vCPUs (AMD EPYC, Intel Xeon).", "melt and quench of the insulator on the channel with PET-MAD, 10 runs (289 atoms): 1,184 to 4,136 s each on 16 vCPUs (AMD EPYC, Intel Xeon).", "r²SCAN relaxation of the stack in the DFT code, 10 runs (385 atoms): 173 to 745 s each on 16 vCPUs (AMD EPYC, Intel Xeon)."]}